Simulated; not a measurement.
{"formula": "Mg3Rh2Cu", "space_group": "Cmmm", "property": "relaxed structure and formation energy", "method": {"name": "r²SCAN", "program": "dft", "known_error": "On alloys and other crystals with few anions or none in our tests, it missed measured formation enthalpies by 0.05 eV per atom and volumes by 1.5% on average. Its competing phases and elements may have used one too. Put on one zero, their energies agreed within 0.13 meV per atom in nine of ten, but about one magnetic run in fifty ended in another state."}, "notes": ["A learned potential took the relaxation's first steps, and DFT finished it. No distortion of lower symmetry was looked for, except any that an order of spins or orbitals brings, so the crystal may be unstable against one.", "The hull is built from a list of measured and predicted phases of these elements, in the same method. Most of those were relaxed by a learned potential and then loosely by DFT, which in a few left the potential's cell as it was.", "In our tests the cohesive energies of 22 transition metals missed by 0.4 eV per atom on average, and a compound carries its elements' errors in proportion.", "The states at the Fermi level are averaged over about 0.1 eV.", "A label such as Mg1 counts that element's sites, in the structure's order.", "The formation energy is relative to hcp Mg, fcc Rh and fcc Cu.", "Our list of phases has no other structure of this formula, so none was compared."], "structure": {"cell": {"a": 4.292, "b": 12.923, "c": 3.197}, "sites": [["Mg", "2a", 0, 0, 0], ["Mg", "4i", 0, 0.3279, 0], ["Rh", "4j", 0, 0.1596, 0.5], ["Cu", "2c", 0.5, 0, 0.5]], "relaxed_in": "r²SCAN", "before_relaxation": {"source": "a calculated one from the Alexandria database", "space_group": "Cmmm", "cell": {"a": 4.342, "b": 13.087, "c": 3.222}, "sites": [["Mg", "2a", 0, 0, 0], ["Mg", "4i", 0, 0.3279, 0], ["Rh", "4j", 0, 0.1598, 0.5], ["Cu", "2c", 0.5, 0, 0.5]]}}, "values": {"formation_energy_eV_per_atom": -0.401, "energy_above_hull_meV_per_atom": 0, "cohesive_energy_eV_per_atom": 3.72, "band_gap_eV": 0.0, "states_at_fermi_level_per_eV_per_atom": 0.19, "unenhanced_sommerfeld_coefficient_mJ_per_K2_per_mol_of_atoms": 0.45, "density_g_per_cm3": 6.41, "volume_Å3_per_atom": 14.78, "magnetic_order": "none", "dimensions_of_bonding": 3, "is_polar": false, "nearest_neighbours_Å": {"Mg–Rh": 2.61, "Mg–Cu": 2.68}, "neighbours": {"Mg1": "4 Rh at 2.61 Å, 4 Cu at 2.68 Å and 4 Mg at 3.09 Å", "Mg2": "6 Rh (4 at 2.68 and 2 at 2.70 Å), 2 Cu at 2.74 Å and 4 Mg (2 at 2.94 and 2 at 3.09 Å)", "Rh": "8 Mg (2 at 2.61, 4 at 2.68 and 2 at 2.70 Å) and 2 Cu at 2.98 Å", "Cu": "8 Mg (4 at 2.68 and 4 at 2.74 Å) and 4 Rh at 2.98 Å"}, "shortest_distances_of_other_pairs_Å": {"Rh–Rh": 3.17, "Cu–Cu": 3.2}, "lowest_mixture_of_other_formulas": [{"formula": "Mg4Rh3Cu", "space_group": "I4/mmm", "share_of_atoms": 0.8, "formation_energy_eV_per_atom": -0.419, "structure_is_from": "Alexandria"}, {"formula": "MgCu2", "space_group": "Fd-3m", "share_of_atoms": 0.1, "formation_energy_eV_per_atom": -0.126, "structure_is_from": "the Materials Project"}, {"formula": "Mg2Rh", "space_group": "I4/mmm", "share_of_atoms": 0.1, "formation_energy_eV_per_atom": -0.429, "structure_is_from": "the Materials Project"}], "energy_above_that_mixture_meV_per_atom": -10}, "notes_on_the_results": {"notes": ["The relaxed crystal is itself among the listed phases, one from Alexandria.", "No lower state came from starting with parallel spins."]}, "run_times": {"relaxation_and_ground_state": ["The learned potential PET-MAD, first guess at the structure, which DFT may not use (6 atoms): 13 s on 4 vCPUs (AMD EPYC).", "r²SCAN single point, 5 runs (6 atoms): from 8 s (96 k-points, spin-polarised) to 12 s (972 k-points) on 4 vCPUs (AMD EPYC), summing to 50 s.", "r²SCAN relaxation (6 atoms, 384 k-points, 5 steps): 18 s on 4 vCPUs (AMD EPYC).", "r²SCAN relaxation (6 atoms, 972 k-points, 4 steps): 16 s on 16 vCPUs (AMD EPYC).", "r²SCAN single point with band energies (6 atoms, 480 k-points, bands at 375 k-points): 9 s on 16 vCPUs (AMD EPYC).", "Together these used 12 vCPU-minutes."]}}